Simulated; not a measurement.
{"property": "core-level binding energies and their shifts (XPS)", "surface": "TiN(111), with a full layer of O in the places of the next N, and H on one O in three", "species": "HfCl4 (hafnium tetrachloride), adsorbed whole. Its Hf is bonded to 1 O of the surface. It accepts 3 hydrogen bonds.", "structure_from": "r²SCAN+rVV10 in our DFT code relaxed it, after a search with a learned potential. It's the lowest structure found in which the adsorbate stays whole, and its reactions, which may lead lower, weren't searched for. In that functional it lies at -1.36 eV from the clean slab and the free adsorbate.", "series": ["Core levels after adsorption of compounds of Hf on TiN(111), with a full layer of O in the places of the next N, and H on one O in three, changing the ligands", "Core levels after adsorption of the compounds MCl4 on TiN(111), with a full layer of O in the places of the next N, and H on one O in three, changing the central atom M", "Core levels after adsorption of HfCl4 on the metals, nitrides and oxides that meet in selective deposition, changing the surface", "Core levels after adsorption of HfCl4 on TiN(111), changing how the surface is ended"], "slab": "The slab was cut from the bulk crystal, with 7 atomic layers, of which 4 are Ti. The lowest 3 are held at the bulk's places. A held layer of O covers its back. Here its cell has 48 Ti, 36 N, 24 O, 4 H, Hf and 4 Cl in all, on 0.93 nm², which makes 1.08 of the added species per nm². The full, ordered layer is an idealised ending.", "definition": "A binding energy is the energy that takes one electron out of that atom's core shell, with the other electrons relaxed and the nuclei held, as in the main line of an X-ray photoelectron spectrum (XPS). It counts from the Fermi level. For a shift from a gas, the clean face's work function is added. A shift is this line less the other, so that a positive one is a higher binding energy. Its initial-state part is the change in the depth of the shell's Kohn–Sham level without a hole, and its final-state part is the rest, which is negative where the hole is better screened. Satellites, multiplets and vibrations are left out.", "method": "Plane-wave PAW DFT in VASP 6.6.1, in r²SCAN, RPBE and PBEsol, all on that one structure, with a cutoff of 450 eV, real-space projectors, Gaussian smearing of 0.15 eV, a shifted 3×3 mesh, and the Coulomb kernel cut off across the vacuum. The PAW files are Ti_sv, N_GW, O, H, Hf_sv_GW and Cl_GW. Each energy is the difference of two self-consistent total energies, with and without the hole (ΔSCF). The hole is spherical and has no spin, and the rest of the core is frozen. The runs have no spin. The electron goes to the Fermi level. Our own classical correction, for a charge and its mirror image with the calculated dipole, takes out the repulsion of the hole's periodic images. Charges are Bader's, from critic2, and count the hole's own. They're only a rough guide to a shift, since a hole makes its atom's basin swell, and the border between two atoms of one element moves easily. So a species' gain of Bader electrons overstates what the hole draws from the slab, most of all where its atom is bonded to the surface. A bond here is a distance within about 0.4 Å of the sum of two covalent radii.", "scale": "The calculation gives only differences, so each functional is made to match one measured line of each element, which no shift depends on: Hf 4f7/2 at 14.2 eV from the Fermi level in hafnium (as given by the X-Ray Data Booklet); Cl 2p3/2 at 207.39 eV in HCl gas (as given by Beach, 1985); O 1s at 539.9 eV in H2O gas (as given by Ozaki et al., 2016); N 1s at 405.52 eV in NH3 gas (as given by Jana and Herbert, 2023); Ti 2p3/2 at 453.8 eV from the Fermi level in titanium (as given by the X-Ray Data Booklet).", "known_errors": "Our lab check was on faces of metals, clean and with atoms or small molecules. r²SCAN missed 19 measured shifts of the substrate's own top atoms by 0.07 eV on average, or 20% of their mean size (RPBE by 0.06 eV and PBEsol by 0.06 eV), and by 0.1 at most, and had the right sign in 15 of the 15 of 0.2 eV or more. It missed 34 binding energies by 0.20 eV on average, or 0.05% (RPBE by 0.26 eV and PBEsol by 0.27 eV), and by 0.7 at most. In a change of those from one species or surface to another it missed by 0.29 eV, or 23% of the changes' mean size. That met our own marks. It had no case like this one, with such a species on this sort of substrate, so these values' errors may be larger. A transition metal's own line in a compound is less sure: r²SCAN missed 6 measured shifts of Ti, Cr, Fe and Co between gases by 0.45 eV on average, or 18% (HSE06 by 0.30 eV). The scale of Hf and Ti is set in a metallic crystal, and carries over to other materials less well. On such scales r²SCAN's binding energies of gases were off from measurements by -0.1 to +0.1 eV for Sn, -1.2 to -0.3 eV for Ti, -1.1 to -0.3 eV for Cr, +0.3 to +0.4 eV for Fe and +0.2 to +0.9 eV for Co (at most 0.3%), and no other element was tested. A distance between such a line and another element's has that error too, and shifts between like compounds should be surer. On the molecules by which we chose the PAW files, r²SCAN's shifts differed on average from those of all-electron PySCF, whose whole core relaxes, by 0.04 eV for Hf (2%; 3 molecules; 0.25 eV in the final-state part alone), 0.09 eV for Cl (3%; 7 molecules; 0.03 eV in the final-state part alone), 0.03 eV for O (2%; 8 molecules; 0.05 eV in the final-state part alone), 0.04 eV for N (1%; 8 molecules; 0.02 eV in the final-state part alone) and 0.09 eV for Ti (3%; 3 molecules; 0.10 eV in the final-state part alone). In tests on Al, Cu or Ru, a line moved by 0.02 eV on average and 0.07 at most with the holes twice as far apart, at the same coverage (6 holes, in PBEsol); by 0.01 eV on average and 0.02 at most with a finer k-mesh (6 holes, in PBEsol); by 0.04 eV on average and 0.14 at most with a cutoff of 600 eV and exact projectors (6 holes, in r²SCAN). At the top of a tall species the holes' distance moved one by 0.11 eV. No thicker slab of a metal was tested. No shift of a surface species from a free molecule was checked against measurements, and such a one also has the error of the face's vacuum level. The lines are for this coverage, and include the field of the species in the other cells. In three PBEsol tests outside metals, a quarter of the coverage moved a line by 0.14 to 0.37 eV, or 14 to 27% of the species' change to the vacuum level. A line also depends on its structure: bonds 0.02 Å shorter moved one molecule's Hf 4f by 0.22 eV.", "substrate": {"about": "Its own lines are of a hole in a supercell of 128 atoms of the bulk crystal, at the slab's calculated lattice. The scales' crystals have lattices of their own, so even a pure metal's line can differ a little from the one that sets its scale.", "binding_energy_eV": {"Ti 2p3/2": {"r²SCAN": 454.73, "RPBE": 454.75, "PBEsol": 454.76}, "N 1s": {"r²SCAN": 397.22, "RPBE": 397.22, "PBEsol": 397.43}}, "clean_face's_work_function_eV": {"r²SCAN": 3.48, "RPBE": 3.35, "PBEsol": 3.56}, "work_function_with_the_species_in_r²SCAN_eV": 5.52}, "lines": [{"line": "Hf 4f7/2", "atom": "Hf1", "which_is": "Hf in HfCl4, bonded to 4 Cl, and to O of the surface", "atoms_like_it_with_itself": 1, "bond_lengths_ang": {"Cl": [2.36, 2.42, 2.43, 2.43], "surface O": [2.02]}, "height_over_the_clean_face's_outermost_heavy_atom_ang": 2.1, "binding_energy_eV": {"r²SCAN": 16.91, "RPBE": 16.66, "PBEsol": 16.52}, "shifts": [{"from": "free HfCl4's Hf bonded to 4 Cl", "eV": {"r²SCAN": -3.88, "RPBE": -3.91, "PBEsol": -3.81}, "initial-state_part_in_r²SCAN_eV": -1.75, "final-state_part_in_r²SCAN_eV": -2.13}], "in_r²SCAN": {"bader_charge_without_and_with_the_hole_e": [2.43, 2.27], "species'_gain_of_bader_electrons_with_the_hole": 0.83, "correction_for_the_hole's_images_already_included_eV": -0.02}}, {"line": "Cl 2p3/2", "atom": "Cl2", "which_is": "Cl in HfCl4, bonded to Hf", "atoms_like_it_with_itself": 4, "bond_lengths_ang": {"Hf": [2.43]}, "hydrogen_bonds": ["accepted from O, 2.09 Å from the H"], "height_over_the_clean_face's_outermost_heavy_atom_ang": 2.6, "binding_energy_eV": {"r²SCAN": 198.7, "RPBE": 198.68, "PBEsol": 198.69}, "shifts": [{"from": "free HfCl4's Cl bonded to Hf", "eV": {"r²SCAN": -3.95, "RPBE": -3.99, "PBEsol": -3.89}, "initial-state_part_in_r²SCAN_eV": -2.39, "final-state_part_in_r²SCAN_eV": -1.56}], "in_r²SCAN": {"bader_charge_without_and_with_the_hole_e": [-0.63, 0.04], "species'_gain_of_bader_electrons_with_the_hole": 0.41, "range_of_the_like_atoms'_initial-state_shifts_from_this_one_eV": [-0.19, 0.19], "correction_for_the_hole's_images_already_included_eV": -0.17}}, {"line": "O 1s", "atom": "O3", "which_is": "surface O bonded to 3 Ti, and to Hf of the species", "atoms_like_it_with_itself": 1, "bond_lengths_ang": {"Ti": [2.14, 2.14, 2.15], "species Hf": [2.02]}, "height_over_the_clean_face's_outermost_heavy_atom_ang": 0.1, "binding_energy_eV": {"r²SCAN": 531.43, "RPBE": 531.25, "PBEsol": 531.46}, "in_r²SCAN": {"bader_charge_without_and_with_the_hole_e": [-1.34, -0.84], "correction_for_the_hole's_images_already_included_eV": -0.02}}], "agreement_of_the_functionals": {"shifts_whose_sign_they_agree_on": 2, "shifts_whose_sign_they_disagree_on": 0, "their_mean_span": "0.10 eV, or 3% of the shifts' mean size"}, "clean_face's_top_atoms'_binding_energies_in_r²SCAN_eV": ["O bonded to H and 3 Ti, 0.0 Å deep: 532.67", "O bonded to 3 Ti, 0.1 Å deep: 530.14"], "structure": {"about": "In Å, with z along the outward normal. The atoms with lines are numbered, and the rest of the species and the slab's nearest atoms follow.", "cell_ang": [[10.347, 0.0, 0.0], [-5.174, 8.961, 0.0], [0.0, 0.0, 23.0]], "atoms": ["Hf1 0.00 0.00 0.00", "Cl2 2.38 0.02 0.47", "O3 0.01 -0.06 -2.02", "Cl -0.02 2.25 0.72", "Cl -2.38 -0.01 0.46", "Cl 0.01 -2.30 0.75", "H 0.01 -3.02 -1.18", "H 2.63 1.26 -1.19", "H -2.62 1.25 -1.19", "Ti 0.83 1.44 -3.29", "Ti -1.71 -0.13 -3.30", "Ti 0.91 -1.54 -3.29", "N -0.86 1.42 -4.45", "O 0.00 2.91 -2.29", "N -0.84 -1.58 -4.45", "N 1.74 -0.07 -4.45", "O 2.61 1.42 -2.16", "O -2.59 1.42 -2.16", "O -2.57 -1.59 -2.28", "O 0.01 -3.08 -2.16", "O 2.59 -1.58 -2.28"]}, "run_times": ["the ground state of a slab in VASP, in PBEsol and then RPBE and then r²SCAN (117 atoms): 6,935 s on 16 vCPUs (AMD EPYC).", "a core hole of a slab in VASP, in PBEsol and then RPBE and then r²SCAN, 3 runs (117 atoms): 2,814 to 5,089 s each on 16 vCPUs (AMD EPYC, Intel Xeon)."]}